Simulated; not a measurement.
{"molecule": "IrH2Cl2", "what": "How dichlorodihydridoiridium ionises, takes up an electron and breaks into ions, in the gas", "formula": "H2Cl2Ir", "about": "Each species is calculated as one molecule in vacuum, in its lowest form found. Molecules are chosen to fill series, and some have never been made.", "series": ["The ions of MH2Cl2, in the gas", "The ions of IrCl2X2, in the gas", "The ions of IrHₙCl2, in the gas", "The ions of IrH₄₋ₙClₙ, in the gas", "The ions of IrH2Clₙ, in the gas", "Ions by the loss of H from MH2Cl2, in the gas", "Ions by the loss of X from IrCl2X2, in the gas", "Ions by the loss of H from IrH2Clₙ, in the gas", "Ions by the loss of Cl from MH2Cl2, in the gas", "Ions by the loss of Cl from IrCl2X2, in the gas", "Ions by the loss of Cl from IrHₙCl2, in the gas", "Ions by the loss of Cl from IrH₄₋ₙClₙ, in the gas"], "method": {"program": "PySCF 2.15.1, with density fitting. Our own code converges most of its orbitals, by direct minimisation, moves the atoms, and does some of its sums in a faster order.", "structures": "Relaxed in ωB97X-D3(BJ) and def2-TZVP (def2-SVP on C and H past 12 atoms), with core potentials beyond Kr, and with diffuse s and p functions for an anion. Differences of its forces gave the harmonic vibrations. Hirshfeld's charges and spins rest on spherical, spin-restricted Hartree–Fock atoms in their ground configurations, with fractional fillings.", "search": "A neutral's shapes, conformers and spins were searched with the learned potential OrbMol-v2, and then with DFT. Each ion was relaxed in its likely spins, first in def2-SVP, from the neutral's structure, from forms that the potential proposed and, with up to 8 atoms, from stretched and bent ones. It's the lowest form that any start reached, even if its bonds changed. Other isomers weren't searched for, and may lie lower.", "energies": "Differences of single points on those structures, with all electrons and scalar relativity (X2C), in x2c-TZVPPall with diffuse s, p and d functions (on H, x2c-TZVPall with a diffuse s). Each electronic state is the lowest found in ωB97X-D3(BJ), and the other methods start from it. Open shells are unrestricted, and so is a singlet where that was found to lower it. The main method is ωB97M-V, whose VV10 term is added after convergence, and B2GP-PLYP is a double hybrid. Each species has the spin that is lowest in ωB97M-V, unless all three other functionals put another lower. PBE0, and r²SCAN more so, tend to spread a hole or an extra electron too widely, which makes such ions too stable. An anion counts only if it holds its electron, in ωB97M-V and at its own structure, since the energy of one that doesn't depends on the basis.", "CCSD(T)": "On BHandHLYP's determinant of the same state, in x2c-QZVPPall with diffuse s to f functions (on H, x2c-TZVPPall with diffuse s and p). The empty orbitals are cut to the natural ones with fillings over about 10⁻⁴, and MP2 adds the rest. The valence is correlated, with the outer core of groups 1 to 12 and the filled d shell of groups 13 and 14. It isn't extrapolated to a complete basis.", "shared_terms": "Every method's value includes the same spin–orbit shift, from two-component X2C with Boettger's screening, in a split-valence basis, with 30% exact and 70% non-collinear Slater exchange, whose spin part is scaled where a transition metal's spin would otherwise change. In tests that scaling itself lowered a state by up to 0.14 eV (2% of an ionisation energy), and which states had it isn't recorded. The shift can also miss much of a degenerate level's lowering, which matters most in small radicals of heavy metals. Adiabatic values and thresholds are for 0 K, with the same unscaled zero-point energies. Vertical ones have none. An affinity is positive where the anion lies below the neutral.", "neutrals_whose_search_was_refined_in_PBE0-D3(BJ)_in_dft": ["IrHCl2"]}, "checks_against_measurements": ["On 24 measured vertical ionisation energies of transition metals' compounds (d⁰ and d¹⁰ halides and oxides, metallocenes and two carbonyls), ωB97M-V is off by a mean of 0.22 eV (2.3%), which passes the limit of 5% that was set beforehand, as do its trends. It had no case like this one, so this counts as unchecked.", "On 23 measured adiabatic ionisation energies of transition metals' compounds (small oxides, carbonyls, Cp compounds and three monofluorides), ωB97M-V is off by a mean of 0.22 eV (2.9%), which passes the limit of 5% that was set beforehand, as do its trends. It had no case like this one, so this counts as unchecked.", "On 36 measured adiabatic electron affinities of transition metals' compounds (mostly oxides and carbonyls, with only two halides), ωB97M-V is off by a mean of 0.20 eV (9.8%), which passes the limit of 12% that was set beforehand, as do its trends. It had no case like this one, so this counts as unchecked.", "On 14 measured vertical detachment energies (two thirds of them of metal halides' closed-shell anions), ωB97M-V is off by a mean of 0.13 eV (2.7%), but that is too few to judge. It gave no value for 1 more. Its mean signed error is -2.0%, and its largest is 0.22 eV. Its differences between related molecules are 17% off, and 5 of the 5 that are clearly not zero have the right sign. The other methods' mean errors are PBE0-D3(BJ) 11.1% on 14, r²SCAN-D4 15.0% on 14, B2GP-PLYP-D3(BJ) 5.4% on 14, CCSD(T) 1.2% on 14.", "On 16 measured thresholds of dissociative ionisation (of halomethanes, three hydrides and three carbonyls), ωB97M-V is off by a mean of 0.25 eV (2.1%), which passes the limit of 3% that was set beforehand, as do its trends. It had no case like this one, so this counts as unchecked.", "Vertical affinities and the other thresholds have no check of their own."], "check_of_the_search": "120 of these molecules, of up to 25 atoms, were drawn at random and calculated again from other starts, with twice the search. Of 63 main-group ones, 59 kept their ionisation energies and adiabatic affinity within 0.05 eV (about 0.5% of an ionisation energy), and in 1 a value changed by over 0.2 eV or only one search found the ion. Of 57 with a transition metal, 54 kept their ionisation energies and adiabatic affinity within 0.05 eV (about 0.5% of an ionisation energy), and in none a value changed by over 0.2 eV or only one search found the ion.", "check_in_a_second_code": "Psi4 1.11 repeated ωB97M-V's single points for 56 small molecules drawn at random, from its own first guess and with no search for the electronic state. Of 99 adiabatic ionisation energies and affinities, 88 agree within 0.02 eV (about 0.2% of an ionisation energy, or 1% of an affinity), and 9 differ by over 0.1 eV. In 8 of those Psi4's total energies are the higher, as they would be if it stopped in a higher state. The median difference is 0.3 meV. ", "ionisation": {"vertical_ionisation_energy": {"eV": {"ωB97M-V": 9.63, "PBE0-D3(BJ)": 9.39, "r²SCAN-D4": 9.15, "B2GP-PLYP-D3(BJ)": 9.38, "CCSD(T)": 9.51}, "agreement": "They agree on its sign, and span 0.48 eV (5% of ωB97M-V's).", "of_which_eV": {"spin–orbit": 0.09}}, "adiabatic_ionisation_energy": {"eV": {"ωB97M-V": 9.44, "PBE0-D3(BJ)": 9.21, "r²SCAN-D4": 9.01, "B2GP-PLYP-D3(BJ)": 9.22, "CCSD(T)": 9.36}, "agreement": "They agree on its sign, and span 0.43 eV (5% of ωB97M-V's).", "of_which_eV": {"zero-point": 0.02, "spin–orbit": 0.11}}, "the_ion's_relaxation_from_the_neutral's_structure_in_ωB97M-V_eV": -0.21, "the_orbital_that_is_emptied_in_ωB97M-V": {"percent_on": {"Ir 5d": 56, "Cl 3p": 44}, "rms_radius_Å": 1.9, "without_that_electron_it_is_a": "triplet"}}, "attachment": {"vertical_electron_affinity": {"eV": {"ωB97M-V": 2.74, "PBE0-D3(BJ)": 2.62, "r²SCAN-D4": 2.48, "B2GP-PLYP-D3(BJ)": 2.74, "CCSD(T)": 2.79}, "agreement": "They agree on its sign, and span 0.31 eV (11% of ωB97M-V's).", "of_which_eV": {"spin–orbit": -0.14}}, "adiabatic_electron_affinity": {"eV": {"ωB97M-V": 3.02, "PBE0-D3(BJ)": 2.84, "r²SCAN-D4": 2.73, "B2GP-PLYP-D3(BJ)": 2.97, "CCSD(T)": 3.04}, "agreement": "They agree on its sign, and span 0.31 eV (10% of ωB97M-V's).", "of_which_eV": {"zero-point": 0.03, "spin–orbit": -0.13}}, "anion's_vertical_detachment_energy": {"eV": {"ωB97M-V": 3.19, "PBE0-D3(BJ)": 3.02, "r²SCAN-D4": 2.86, "B2GP-PLYP-D3(BJ)": 3.16, "CCSD(T)": 3.21}, "agreement": "They agree on its sign, and span 0.35 eV (11% of ωB97M-V's).", "of_which_eV": {"spin–orbit": -0.21}}, "the_ion's_relaxation_from_the_neutral's_structure_in_ωB97M-V_eV": -0.23, "the_extra_electron's_orbital_in_the_relaxed_anion_in_ωB97M-V": {"percent_on": {"Ir 5d": 72, "Cl 3p": 27}, "rms_radius_Å": 1.7, "without_that_electron_it_is_a": "doublet"}}, "breaking": {"a_threshold_is": "The least energy that an electron has to bring, for two parts at rest in their lowest forms. An ion can appear later than that, since no barrier or rate of breaking is calculated, and attachment happens only at the molecule's resonances, which aren't calculated either. A negative threshold means that the step gives out energy. To break a bond into neutrals or an ion pair, an electron usually has to excite the molecule first, which can take several eV more than the energy given. Only the breaks that are listed were calculated, and another, such as one within a ligand or the loss of H2 or HX, may need less.", "breaks": [{"parts": [{"species": "IrHCl2", "name": "dichlorohydridoiridium", "spins": {"IrHCl2": "triplet", "IrHCl2⁺": "quartet", "IrHCl2⁻": "doublet"}, "in_ωB97M-V_eV": {"adiabatic ionisation energy": 9.76, "adiabatic electron affinity": 3.0}}, {"species": "H", "name": "hydrogen atom", "spins": {"H": "doublet", "H⁺": "singlet", "H⁻": "singlet"}, "in_ωB97M-V_eV": {"adiabatic ionisation energy": 13.45, "adiabatic electron affinity": 0.76}}], "thresholds": [{"bond dissociation energy at 0 K": "IrH2Cl2 → IrHCl2 + H", "eV": {"ωB97M-V": 2.71, "PBE0-D3(BJ)": 2.69, "r²SCAN-D4": 2.74, "B2GP-PLYP-D3(BJ)": 2.72, "CCSD(T)": 2.73}, "agreement": "They agree on its sign, and span 0.05 eV (2% of ωB97M-V's).", "of_which_eV": {"zero-point": -0.24, "spin–orbit": -0.08}}, {"dissociative ionisation": "e⁻ + IrH2Cl2 → IrHCl2⁺ + H + 2 e⁻", "eV": {"ωB97M-V": 12.46, "PBE0-D3(BJ)": 12.23, "r²SCAN-D4": 12.19, "B2GP-PLYP-D3(BJ)": 12.33, "CCSD(T)": 12.46}, "agreement": "They agree on its sign, and span 0.27 eV (2% of ωB97M-V's).", "of_which_eV": {"zero-point": -0.23, "spin–orbit": -0.02}, "dissociation_energy_of_IrH2Cl2⁺_into_these_in_ωB97M-V_eV": 3.02}, {"dissociative ionisation": "e⁻ + IrH2Cl2 → IrHCl2 + H⁺ + 2 e⁻", "eV": {"ωB97M-V": 16.16, "PBE0-D3(BJ)": 16.32, "r²SCAN-D4": 16.34, "B2GP-PLYP-D3(BJ)": 16.29, "CCSD(T)": 16.33}, "agreement": "They agree on its sign, and span 0.18 eV (1% of ωB97M-V's).", "of_which_eV": {"zero-point": -0.24, "spin–orbit": -0.08}, "dissociation_energy_of_IrH2Cl2⁺_into_these_in_ωB97M-V_eV": 6.72}, {"dissociative attachment": "e⁻ + IrH2Cl2 → IrHCl2⁻ + H", "eV": {"ωB97M-V": -0.3, "PBE0-D3(BJ)": -0.13, "r²SCAN-D4": 0.04, "B2GP-PLYP-D3(BJ)": -0.23, "CCSD(T)": -0.24}, "agreement": "They leave its sign open, as one is within 0.05 eV of zero, and span 0.34 eV (113% of ωB97M-V's).", "of_which_eV": {"zero-point": -0.25, "spin–orbit": 0.01}, "dissociation_energy_of_IrH2Cl2⁻_into_these_in_ωB97M-V_eV": 2.72}, {"dissociative attachment": "e⁻ + IrH2Cl2 → IrHCl2 + H⁻", "eV": {"ωB97M-V": 1.94, "PBE0-D3(BJ)": 2.1, "r²SCAN-D4": 2.06, "B2GP-PLYP-D3(BJ)": 2.21, "CCSD(T)": 2.01}, "agreement": "They agree on its sign, and span 0.27 eV (14% of ωB97M-V's).", "of_which_eV": {"zero-point": -0.24, "spin–orbit": -0.08}, "dissociation_energy_of_IrH2Cl2⁻_into_these_in_ωB97M-V_eV": 4.96}, {"ion pair": "e⁻ + IrH2Cl2 → IrHCl2⁺ + H⁻ + e⁻", "eV": {"ωB97M-V": 11.7, "PBE0-D3(BJ)": 11.65, "r²SCAN-D4": 11.51, "B2GP-PLYP-D3(BJ)": 11.82, "CCSD(T)": 11.74}, "agreement": "They agree on its sign, and span 0.31 eV (3% of ωB97M-V's).", "of_which_eV": {"zero-point": -0.23, "spin–orbit": -0.02}}]}, {"parts": [{"species": "IrH2Cl", "name": "chlorodihydridoiridium", "spins": {"IrH2Cl": "singlet", "IrH2Cl⁺": "doublet", "IrH2Cl⁻": "doublet"}, "in_ωB97M-V_eV": {"adiabatic ionisation energy": 9.11, "adiabatic electron affinity": 2.56}}, {"species": "Cl", "name": "chlorine atom", "spins": {"Cl": "doublet", "Cl⁺": "triplet", "Cl⁻": "singlet"}, "in_ωB97M-V_eV": {"adiabatic ionisation energy": 12.99, "adiabatic electron affinity": 3.59}}], "thresholds": [{"bond dissociation energy at 0 K": "IrH2Cl2 → IrH2Cl + Cl", "eV": {"ωB97M-V": 3.38, "PBE0-D3(BJ)": 3.52, "r²SCAN-D4": 3.68, "B2GP-PLYP-D3(BJ)": 3.4, "CCSD(T)": 3.34}, "agreement": "They agree on its sign, and span 0.34 eV (10% of ωB97M-V's).", "of_which_eV": {"zero-point": -0.04, "spin–orbit": 0.01}}, {"dissociative ionisation": "e⁻ + IrH2Cl2 → IrH2Cl⁺ + Cl + 2 e⁻", "eV": {"ωB97M-V": 12.49, "PBE0-D3(BJ)": 12.54, "r²SCAN-D4": 12.64, "B2GP-PLYP-D3(BJ)": 12.46, "CCSD(T)": 12.46}, "agreement": "They agree on its sign, and span 0.18 eV (1% of ωB97M-V's).", "of_which_eV": {"zero-point": -0.03, "spin–orbit": -0.08}, "dissociation_energy_of_IrH2Cl2⁺_into_these_in_ωB97M-V_eV": 3.04}, {"dissociative ionisation": "e⁻ + IrH2Cl2 → IrH2Cl + Cl⁺ + 2 e⁻", "eV": {"ωB97M-V": 16.36, "PBE0-D3(BJ)": 16.5, "r²SCAN-D4": 16.71, "B2GP-PLYP-D3(BJ)": 16.29, "CCSD(T)": 16.25}, "agreement": "They agree on its sign, and span 0.46 eV (3% of ωB97M-V's).", "of_which_eV": {"zero-point": -0.04, "spin–orbit": 0.04}, "dissociation_energy_of_IrH2Cl2⁺_into_these_in_ωB97M-V_eV": 6.92}, {"dissociative attachment": "e⁻ + IrH2Cl2 → IrH2Cl⁻ + Cl", "eV": {"ωB97M-V": 0.82, "PBE0-D3(BJ)": 1.06, "r²SCAN-D4": 1.23, "B2GP-PLYP-D3(BJ)": 0.87, "CCSD(T)": 0.8}, "agreement": "They agree on its sign, and span 0.43 eV (52% of ωB97M-V's).", "of_which_eV": {"zero-point": -0.1, "spin–orbit": -0.1}, "dissociation_energy_of_IrH2Cl2⁻_into_these_in_ωB97M-V_eV": 3.83}, {"dissociative attachment": "e⁻ + IrH2Cl2 → IrH2Cl + Cl⁻", "eV": {"ωB97M-V": -0.21, "PBE0-D3(BJ)": 0.0, "r²SCAN-D4": 0.11, "B2GP-PLYP-D3(BJ)": -0.11, "CCSD(T)": -0.18}, "agreement": "They disagree on its sign, and span 0.32 eV (152% of ωB97M-V's).", "of_which_eV": {"zero-point": -0.04, "spin–orbit": 0.05}, "dissociation_energy_of_IrH2Cl2⁻_into_these_in_ωB97M-V_eV": 2.81}, {"ion pair": "e⁻ + IrH2Cl2 → IrH2Cl⁺ + Cl⁻ + e⁻", "eV": {"ωB97M-V": 8.9, "PBE0-D3(BJ)": 9.02, "r²SCAN-D4": 9.07, "B2GP-PLYP-D3(BJ)": 8.96, "CCSD(T)": 8.94}, "agreement": "They agree on its sign, and span 0.17 eV (2% of ωB97M-V's).", "of_which_eV": {"zero-point": -0.03, "spin–orbit": -0.04}}]}], "notes": ["In ωB97M-V the lowest dissociative ionisation here is e⁻ + IrH2Cl2 → IrHCl2⁺ + H + 2 e⁻, at 12.46 eV. It's the lowest in the other methods too.", "In ωB97M-V the lowest dissociative attachment here is e⁻ + IrH2Cl2 → IrHCl2⁻ + H, at -0.30 eV. It's the lowest in the other methods too."]}, "structures": [{"species": "IrH2Cl2", "spin": "doublet", "⟨S²⟩_in_ωB97M-V": 0.76, "spins_relaxed": ["doublet", "quartet", "sextet"], "starts_relaxed": {"by the learned potential": 30, "by DFT": 16}, "in_ωB97X-D3(BJ)": {"parts": [{"part": "Ir", "count": 1, "Hirshfeld_charge_e": 0.28, "Hirshfeld_spin": 0.69}, {"part": "H", "count": 2, "distances_Å": {"Ir–H": 1.522}, "Hirshfeld_charge_e": 0.04, "Hirshfeld_spin": -0.01}, {"part": "Cl", "count": 2, "distances_Å": {"Ir–Cl": 2.223}, "Hirshfeld_charge_e": -0.18, "Hirshfeld_spin": 0.16}], "angles_degrees": {"Cl–Ir–Cl": [171], "Cl–Ir–H": [93], "H–Ir–H": [76]}, "zero_point_energy_eV": 0.488, "harmonic_wavenumbers_cm⁻¹": "83 132 404 412 487 530 802 2488 2541", "atoms_Å": "Ir 0.000 0.000 0.000; H -0.688 1.280 -0.453; H -0.977 0.316 1.123; Cl 1.675 1.087 0.978; Cl -1.444 -1.312 -1.066"}}, {"species": "IrH2Cl2⁺", "spin": "triplet", "⟨S²⟩_in_ωB97M-V": 2.02, "spins_relaxed": ["singlet", "triplet"], "electronic_energies_of_other_low_spins_over_this_one_eV": {"singlet": {"ωB97M-V": 0.51, "PBE0-D3(BJ)": 0.83, "r²SCAN-D4": 1.08, "B2GP-PLYP-D3(BJ)": 0.96, "note": "This is a mixture of spins (⟨S²⟩ is 0.91 in ωB97M-V), so the pure singlet's gap may differ much. It's probably about twice as large."}}, "starts_relaxed": {"by the learned potential": 66, "by DFT": 18}, "in_ωB97X-D3(BJ)": {"parts": [{"part": "Ir", "count": 1, "Hirshfeld_charge_e": 0.52, "Hirshfeld_spin": 1.09}, {"part": "H", "count": 2, "distances_Å": {"Ir–H": 1.536}, "Hirshfeld_charge_e": 0.1, "Hirshfeld_spin": -0.01}, {"part": "Cl", "count": 2, "distances_Å": {"Ir–Cl": 2.138}, "Hirshfeld_charge_e": 0.14, "Hirshfeld_spin": 0.46}], "angles_degrees": {"Cl–Ir–Cl": [170], "Cl–Ir–H": [94], "H–Ir–H": [85]}, "zero_point_energy_eV": 0.507, "harmonic_wavenumbers_cm⁻¹": "105 125 474 491 635 643 765 2455 2477", "atoms_Å": "Ir 0.000 0.000 0.000; H -0.376 1.251 -0.808; H -1.000 0.531 1.038; Cl 1.683 0.934 0.932; Cl -1.450 -1.235 -0.972"}}, {"species": "IrH2Cl2⁻", "spin": "singlet", "spins_relaxed": ["singlet", "triplet"], "starts_relaxed": {"by the learned potential": 30, "by DFT": 8}, "in_ωB97X-D3(BJ)": {"parts": [{"part": "Ir", "count": 1, "Hirshfeld_charge_e": -0.03}, {"part": "H", "count": 2, "distances_Å": {"Ir–H": 1.53}, "Hirshfeld_charge_e": -0.04}, {"part": "Cl", "count": 2, "distances_Å": {"Ir–Cl": 2.33}, "Hirshfeld_charge_e": -0.44}], "angles_degrees": {"Cl–Ir–Cl": [167], "Cl–Ir–H": [94, 95], "H–Ir–H": [88]}, "zero_point_energy_eV": 0.458, "harmonic_wavenumbers_cm⁻¹": "107 145 313 324 410 417 760 2438 2478", "atoms_Å": "Ir 0.000 0.000 0.000; H -0.629 1.288 -0.534; H -0.896 0.141 1.232; Cl 1.823 1.075 0.976; Cl -1.469 -1.407 -1.136"}}], "run_times": ["search over shapes, conformers and spins, with the learned potential OrbMol-v2, 2 runs (4 to 5 atoms): 18 to 21 s each on 4 vCPUs (AMD EPYC).", "ωB97X-D3(BJ) relaxations of a neutral species, with its vibrations, and its single points in four functionals and with spin–orbit coupling, and its ions at that structure, its Hartree–Fock orbitals and its dipole in small fields, in PySCF, 5 runs (1 to 5 atoms): 6 to 1,195 s each on 4 vCPUs (AMD EPYC, Intel Xeon).", "CCSD(T) in a quadruple-zeta basis, in PySCF, 6 runs (5 atoms): 157 to 454 s each on 16 vCPUs (AMD EPYC, Intel Xeon).", "search over the ions' shapes, conformers and spins, with the learned potential OrbMol-v2, 3 runs (4 to 5 atoms): 23 to 55 s each on 4 vCPUs (AMD EPYC, Intel Xeon).", "ωB97X-D3(BJ) relaxations of a cation, with its vibrations, and its single points in four functionals and with spin–orbit coupling, in PySCF, 5 runs (1 to 5 atoms): 4 to 962 s each on 4 vCPUs (AMD EPYC, Intel Xeon).", "ωB97X-D3(BJ) relaxations of an anion, with its vibrations, and its single points in four functionals and with spin–orbit coupling, in PySCF, 5 runs (1 to 5 atoms): 4 to 552 s each on 4 vCPUs (AMD EPYC).", "CCSD(T) in a quadruple-zeta basis, in PySCF, 9 runs (4 atoms): 90 to 752 s each on 8 vCPUs (AMD EPYC, Intel Xeon).", "CCSD(T) in a quadruple-zeta basis, in PySCF, 6 runs (1 atoms): 4 to 10 s each on 4 vCPUs (AMD EPYC)."]}